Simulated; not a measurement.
{"formula": "Ni3PdN", "space_group": "Cmmm", "property": "relaxed structure and formation energy", "method": {"name": "r²SCAN", "program": "dft", "known_error": "On magnetic metals in our tests, it missed measured formation enthalpies by 0.08 eV per atom and volumes by 2% on average. Its competing phases and elements may have used any of our builds. Put on one zero, their energies agreed within 0.13 meV per atom in nine of ten, but about one magnetic run in fifty ended in another state."}, "notes": ["A learned potential took the relaxation's first steps, and DFT finished it. No distortion of lower symmetry was looked for, except any that an order of spins or orbitals brings, so the crystal may be unstable against one.", "The hull is built from a list of measured and predicted phases of these elements, in the same method. Most of those were relaxed by a learned potential and then loosely by DFT, which in a few left the potential's cell as it was.", "In our tests the cohesive energies of 22 transition metals missed by 0.4 eV per atom on average, and a compound carries its elements' errors in proportion.", "The states at the Fermi level are averaged over about 0.1 eV.", "A label such as Ni1 counts that element's sites, in the structure's order."], "caution": "Some of these results are doubtful; see the notes after them.", "structure": {"cell": {"a": 5.338, "b": 10.858, "c": 3.694}, "sites": [["Ni", "4e", 0.25, 0.25, 0], ["Ni", "4g", 0.2442, 0, 0], ["Ni", "4j", 0, 0.1251, 0.5], ["Pd", "4j", 0, 0.3744, 0.5], ["N", "4i", 0, 0.1287, 0]], "relaxed_in": "r²SCAN", "before_relaxation": {"source": "a calculated one from the Alexandria database", "space_group": "Cmmm", "cell": {"a": 5.39, "b": 10.979, "c": 3.722}, "sites": [["Ni", "4e", 0.25, 0.25, 0], ["Ni", "4g", 0.2407, 0, 0], ["Ni", "4j", 0, 0.1287, 0.5], ["Pd", "4j", 0, 0.3765, 0.5], ["N", "4i", 0, 0.1298, 0]]}}, "values": {"formation_energy_eV_per_atom": 0.028, "energy_above_hull_meV_per_atom": 42, "cohesive_energy_eV_per_atom": 4.54, "band_gap_eV": 0.0, "states_at_fermi_level_per_eV_per_atom": 0.95, "unenhanced_sommerfeld_coefficient_mJ_per_K2_per_mol_of_atoms": 2.23, "density_g_per_cm3": 9.2, "volume_Å3_per_atom": 10.71, "magnetic_order": "ferromagnetic", "kind_of_order_is_decided_in_this_method": true, "net_moment_μB_per_formula_unit": 0.95, "dimensions_of_bonding": 3, "is_polar": false, "nearest_neighbours_Å": {"Ni–N": 1.85, "Ni–Pd": 2.65}, "neighbours": {"Ni1": "2 N at 1.87 Å (180° apart), 4 Pd at 2.65 Å and 8 Ni (4 at 2.65, 2 at 2.67 and 2 at 2.71 Å)", "Ni2": "2 N at 1.91 Å (94° apart), 8 Ni at 2.61 to 2.73 Å and 4 Pd at 2.67 Å", "Ni3": "2 N at 1.85 Å (178° apart), 9 Ni (4 at 2.64, 4 at 2.65 and 1 at 2.72 Å) and 3 Pd (2 at 2.67 and 1 at 2.71 Å)", "Pd": "11 Ni (4 at 2.65, 6 at 2.67 and 1 at 2.71 Å) and 1 Pd at 2.73 Å [cuboctahedron]", "N": "6 Ni (2 at 1.85, 2 at 1.87 and 2 at 1.91 Å) [NNi₆ octahedron]"}, "lowest_mixture_of_other_formulas": [{"formula": "Ni", "share_of_atoms": 0.533}, {"formula": "NiPd3", "space_group": "P4/mmm", "share_of_atoms": 0.267, "formation_energy_eV_per_atom": -0.023, "structure_is_by_analogy": true}, {"formula": "N2", "space_group": "Pa-3", "share_of_atoms": 0.2, "formation_energy_eV_per_atom": -0.016, "structure_is_from": "the Materials Project"}], "energy_above_that_mixture_meV_per_atom": 37}, "notes_on_the_results": {"notes": ["The formation energy is relative to ferromagnetic fcc Ni, fcc Pd (ferromagnetic in r²SCAN, unlike the real metal; the moments lower that metal by about 10 meV per Pd atom) and N₂ molecules.", "The crystal lies 42 meV per atom above another structure of this formula, one built by analogy with a form of Fe₃PdN, in space group Pm-3m. That structure has a formation energy of −0.014 eV per atom and 10.6 Å³ per atom, and is listed with 5 atoms in its primitive cell. On its own mesh of k-points, that structure's gap is zero in r²SCAN (a full calculation may find another magnetic order, and a gap that differs by about 1 eV).", "DFT often gives a metal weak moments that the real one lacks, so this one's may not be real."]}, "run_times": {"relaxation_and_ground_state": ["The learned potential PET-OMat, first guess at the structure, which DFT may not use (10 atoms): 13 s on 4 vCPUs (AMD EPYC).", "r²SCAN single point, 24 runs (10 atoms): from 18 s (432 k-points, light settings) to 92 s (432 k-points, spin-polarised, light settings) on 4 vCPUs (Intel Xeon), summing to 22 min.", "r²SCAN single point, 35 runs (spin-polarised): from 9 s (10 atoms, 880 k-points) to 65 s (20 atoms, 240 k-points, light settings) on 16 vCPUs, summing to 16 min.", "r²SCAN relaxation, 4 runs (spin-polarised): from 21 s (10 atoms, 360 k-points, 6 steps) to 2.6 min (20 atoms, 192 k-points, 5 steps) on 16 vCPUs, summing to 6.1 min.", "r²SCAN single point, 2 runs (10 atoms, 432 k-points, spin-polarised, light settings): 2.8 to 6.7 min each on 16 vCPUs.", "r²SCAN single point with band energies (10 atoms, 960 k-points, bands at 325 k-points, spin-polarised): 81 s on 16 vCPUs (Intel Xeon).", "Together these used 10 vCPU-hours."]}}